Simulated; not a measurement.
{"formula": "BaAg2PuCl8", "space_group": "P-1", "property": "relaxed structure and formation energy", "method": {"name": "r²SCAN+rVV10", "program": "dft", "known_error": "On compounds of Pa to Cm in our tests, with or without rVV10, it missed over 50 measured formation enthalpies by 0.07 to 0.08 eV per atom and 147 volumes by 2.2% on average."}, "notes": ["A learned potential took the relaxation's first steps, and DFT finished it. No distortion of lower symmetry was looked for, except any that an order of spins or orbitals brings, so the crystal may be unstable against one.", "The values with spin–orbit coupling rest on a further run, with no atom moved and the spins started along c. All the others leave it out. With Pa to Cm we haven't tested the coupling's effect on the formation energy against measurement, and it can differ much between functionals and between programs.", "The hull is built from a list of measured and predicted phases of these elements, in the same method. Most of those were relaxed by a learned potential and then loosely by DFT, which in a few left the potential's cell as it was.", "In our tests the cohesive energies of 22 transition metals missed by 0.4 eV per atom on average, and a compound carries its elements' errors in proportion.", "In our tests the cohesive energies of Th to Cm missed by up to 1 eV per atom.", "The density takes Pu's mass number as 244.", "A label such as Cl1 counts that element's sites, in the structure's order.", "Our list of phases has no other structure of this formula, so none was compared.", "A partly filled 5f shell has several states in r²SCAN, and a calculation can end in one that is up to 0.1 eV per atom above the lowest, with another gap and another ranking of the magnetic orders.", "The moments on plutonium are the spins alone, without the orbital moment, which opposes the spin and is usually as large or larger. The real moments on plutonium, and their order, may be quite different, or they may vanish.", "Plutonium has no stable isotope, so this crystal is radioactive.", "Its two gaps alone don't show whether spin–orbit coupling has inverted the bands.", "r²SCAN+rVV10 can choose the wrong magnetic order, or give one to a crystal that really has none."], "caution": "Some of these results are doubtful; see the notes after them.", "structure": {"cell": {"a": 6.18, "b": 6.526, "c": 9.079, "alpha": 113.33, "beta": 92.02, "gamma": 98.67}, "sites": [["Ag", "2i", 0.4702, 0.2728, 0.7916], ["Ba", "1a", 0, 0, 0], ["Pu", "1b", 0, 0, 0.5], ["Cl", "2i", 0.071, 0.7111, 0.2086], ["Cl", "2i", 0.1396, 0.7795, 0.6569], ["Cl", "2i", 0.3796, 0.2394, 0.5131], ["Cl", "2i", 0.4689, 0.2705, 0.0662]], "relaxed_in": "r²SCAN+rVV10", "before_relaxation": {"source": "a calculated one from the Alexandria database", "space_group": "P-1", "cell": {"a": 6.565, "b": 7.112, "c": 9.055, "alpha": 107.74, "beta": 90.27, "gamma": 99.07}, "sites": [["Ag", "2i", 0.4993, 0.3431, 0.802], ["Ba", "1a", 0, 0, 0], ["Pu", "1b", 0, 0, 0.5], ["Cl", "2i", 0.1084, 0.7635, 0.2321], ["Cl", "2i", 0.1355, 0.799, 0.665], ["Cl", "2i", 0.3534, 0.2335, 0.5281], ["Cl", "2i", 0.4264, 0.2657, 0.057]]}}, "values": {"formation_energy_eV_per_atom": -1.814, "energy_above_hull_meV_per_atom": 65, "cohesive_energy_eV_per_atom": 3.71, "band_gap_eV": 0.31, "gap_is_direct": true, "least_direct_gap_eV": 0.31, "density_g_per_cm3": 4.42, "volume_Å3_per_atom": 27.55, "magnetic_order": "ferromagnetic", "kind_of_order_is_decided_in_this_method": false, "net_moment_μB_per_formula_unit": 4.0, "formation_energy_with_spin_orbit_eV_per_atom": -1.822, "band_gap_with_spin_orbit_eV": 0.44, "dimensions_of_bonding": 3, "is_polar": false, "nearest_neighbours_Å": {"Ag–Cl": 2.49, "Pu–Cl": 2.59, "Ba–Cl": 3.06}, "neighbours": {"Ag": "6 Cl (4 at 2.49 to 2.82 and 2 at 3.28 to 3.36 Å) [1 more Cl at 3.67 Å]", "Ba": "6 Cl (2 at 3.06, 2 at 3.09 and 2 at 3.22 Å) [BaCl₆ octahedron, angles 68 to 112°; 2 more Cl at 3.91 Å]", "Pu": "6 Cl (2 at 2.59, 2 at 2.60 and 2 at 2.67 Å) [PuCl₆ octahedron, angles 84 to 96°]", "Cl1": "1 Pu at 2.67 Å, 2 Ag at 2.82 and 3.36 Å and 1 Ba at 3.22 Å", "Cl2": "1 Pu at 2.60 Å, 1 Ba at 3.09 Å and 1 Ag at 3.28 Å", "Cl3": "1 Ag at 2.49 Å and 1 Pu at 2.59 Å", "Cl4": "2 Ag at 2.50 and 2.70 Å (92° apart) and 1 Ba at 3.06 Å"}, "shortest_distances_of_other_pairs_Å": {"Ag–Pu": 3.58, "Ag–Ag": 3.73}, "lowest_mixture_of_other_formulas": [{"formula": "PuCl4", "space_group": "C2/c", "share_of_atoms": 0.417, "formation_energy_eV_per_atom": -2.151, "structure_is_by_analogy": true}, {"formula": "AgCl", "space_group": "Fm-3m", "share_of_atoms": 0.333, "formation_energy_eV_per_atom": -0.673, "structure_is_from": "the Materials Project"}, {"formula": "BaCl2", "space_group": "Pnma", "share_of_atoms": 0.25, "formation_energy_eV_per_atom": -3.03, "structure_is_from": "the Materials Project"}], "energy_above_that_mixture_meV_per_atom": 65}, "notes_on_the_results": {"notes": ["The crystal's relaxation moved far from the starting structure.", "Through its 6 Cl, Ag shares faces with 1 Ba and 1 Pu, an edge with 1 Ag, and corners with 2 Ag (Ag–Cl–Ag 176°), 2 Ba and 1 Pu. Through its 6 Cl, Ba shares faces with 2 Ag, edges with 2 Pu, and corners with 4 Ag. Through its 6 Cl, Pu shares faces with 2 Ag, edges with 2 Ba, and corners with 2 Ag.", "The formation energy is relative to fcc Ag, bcc Ba, distorted δ-Pu (not its usual form, antiferromagnetic in r²SCAN+rVV10, unlike the real metal) and Cl₂ molecules.", "The magnetic order is undecided, since the lowest states are too close to rank with confidence.", "The band gap is direct, at the zone-boundary point k = (0, 0, 0.5). Both edges of the gap belong to the majority spin. The conduction bands are as low at the zone-boundary point k = (0, 0.5, 0), to within 0.01 eV. r²SCAN puts the filled 5f levels of plutonium too high and the empty ones too low, so the real gap may be much wider than r²SCAN's, as it was by 1.5 to 2 eV in our tests of three dioxides. Here k is in the reciprocal axes of the conventional cell."]}, "run_times": {"relaxation_and_ground_state": ["The learned potential PET-OMat, first guess at the structure, which DFT may not use (12 atoms): 11 s on 4 vCPUs (AMD EPYC).", "r²SCAN+rVV10 single point, 23 runs (spin-polarised): from 23 s (12 atoms, 48 k-points, light settings) to 2.7 min (24 atoms, 70 k-points) on 16 vCPUs, summing to 23 min.", "r²SCAN+rVV10 relaxation, 2 runs (12 atoms, spin-polarised): 99 s (72 k-points, 2 steps) and 9.1 min (60 k-points, 11 steps) on 16 vCPUs (Intel Xeon).", "r²SCAN+rVV10 single point with band energies, 3 runs (12 atoms, spin-polarised): from 47 s (45 k-points, bands at 14 k-points) to 3.3 min (140 k-points, bands at 204 k-points) on 16 vCPUs (Intel Xeon), summing to 5.5 min.", "r²SCAN+rVV10+SOC single point with band energies, 2 runs (12 atoms, 45 k-points): 5.1 min (bands at 14 k-points) and 16 min (with a search for the band edges over many further k-points) on 16 vCPUs (Intel Xeon).", "Together these used 16 vCPU-hours."]}}